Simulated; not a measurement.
{"formula": "Fe2NiGaN", "space_group": "P4/mmm", "property": "Bader charges", "method": {"name": "r²SCAN, with Bader's analysis of the density", "program": "our DFT code", "known_error": "In our tests on over 100 crystals, our DFT code's and VASP's mean charges of an element differed by 0.01 e in the median, and by about 0.3 e at most, in perchlorates, where our DFT code's match a calculation with all the electrons."}, "notes": ["A Bader charge is not an oxidation state: in a salt it's usually smaller, and in an alloy it also counts how the atoms share the space.", "Our own script averages the atoms' charges, and gives any maximum of the density on a bond between two like atoms of a non-metal or metalloid to those atoms.", "Electrons between the atoms, as in an electride, count as an atom's unless the density has a maximum there.", "The remaining notes are on the crystal's structure and ground state.", "r²SCAN can give a metal moments that are too large, or that the real one lacks, and can choose the wrong order."], "values": {"mean_charges_e": {"Fe": 0.58, "Ni": 0.2, "Ga": 0.05, "N": -1.42}, "mean_basin_volumes_Å3": {"Fe": 10.6, "Ni": 10.9, "Ga": 14.3, "N": 8.1}}, "structure": {"cell": {"a": 3.805, "c": 3.76}, "sites": [["Fe", "2e", 0, 0.5, 0.5], ["Ni", "1a", 0, 0, 0], ["Ga", "1c", 0.5, 0.5, 0], ["N", "1b", 0, 0, 0.5]], "relaxed_in": "r²SCAN", "starting_structure": "a calculated one from the Alexandria database"}, "ground_state": {"method": "r²SCAN", "program": "our DFT code", "energy_above_hull_meV_per_atom": 152, "magnetic_order": "antiferromagnetic"}, "run_times": {"this_property": ["Our DFT code, r²SCAN single point with Bader charges (5 atoms, 1,458 k-points, spin-polarised): 58 s on 4 vCPUs (AMD EPYC)."]}}